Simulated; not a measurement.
{"formula": "Tl2MnNp2S6", "space_group": "C2/m", "property": "altermagnetism and spin splitting", "method": {"name": "r²SCAN+rVV10", "program": "dft", "known_error": "Its classing of a given order agreed with a second analysis for all 137 antiferromagnets in our tests, so it is as sure as the calculated order and structure."}, "notes": ["These values belong to the calculated collinear order, which may well not be the real one, and another order would have others.", "The values leave out spin–orbit coupling.", "The remaining notes are on the crystal's structure and ground state.", "A partly filled 5f shell has several states in r²SCAN, and a calculation can end in one that is up to 0.1 eV per atom above the lowest, with another gap and another ranking of the magnetic orders.", "The moments on neptunium are the spins alone, without the orbital moment, which opposes the spin and is usually as large or larger. The real moments on neptunium, and their order, may be quite different, or they may vanish.", "r²SCAN puts the filled 5f levels of neptunium too high and the empty ones too low, so the real gap may be much wider than r²SCAN's.", "r²SCAN+rVV10 can choose the wrong magnetic order, or give one to a crystal that really has none."], "values": {"is_altermagnet": false, "largest_spin_moment_within_a_sphere_μB": 4.35}, "structure": {"cell": {"a": 6.754, "b": 11.692, "c": 7.806, "beta": 106.55}, "sites": [["Tl", "4g", 0, 0.1655, 0], ["Mn", "2c", 0, 0, 0.5], ["Np", "4h", 0, 0.3337, 0.5], ["S", "4i", 0.2581, 0, 0.3092], ["S", "8j", 0.2297, 0.1657, 0.6958]], "relaxed_in": "r²SCAN+rVV10", "starting_structure": "a calculated one from the Alexandria database"}, "ground_state": {"method": "r²SCAN+rVV10", "program": "dft", "energy_above_hull_meV_per_atom": 56, "magnetic_order": "antiferromagnetic"}, "notes_on_the_results": {"notes": ["In the calculated order, spins are opposed in 2/3 of the Mn–Np pairs at 3.90 Å and in 2/3 of the Np–Np pairs at 3.90 Å. The real crystal's pattern can be another.", "It isn't an altermagnet, since a translation takes one spin's atoms to the other's, which makes the two spins' bands the same at every k-point. None of the orders that were searched is one."]}}